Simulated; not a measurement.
{"formula": "La2CeN3", "space_group": "C2/c", "property": "Bader charges", "method": {"name": "r²SCAN, with Bader's analysis of the density", "program": "our DFT code", "known_error": "In our tests on over 100 crystals, our DFT code's and VASP's mean charges of an element differed by 0.01 e in the median, and by about 0.3 e at most, in perchlorates, where our DFT code's match a calculation with all the electrons."}, "notes": ["A Bader charge is not an oxidation state: in a salt it's usually smaller, and in an alloy it also counts how the atoms share the space.", "Our own script averages the atoms' charges, and gives any maximum of the density on a bond between two like atoms of a non-metal or metalloid to those atoms.", "Electrons between the atoms, as in an electride, count as an atom's unless the density has a maximum there.", "The remaining notes are on the crystal's structure and ground state.", "r²SCAN leaves the 4f electron of trivalent Ce at the Fermi level, which can make an insulator a metal. A partly filled 4f shell has several states in r²SCAN, and a calculation can end in one that is up to 0.1 eV per atom above the lowest.", "r²SCAN can give a metal moments that are too large, or that the real one lacks, and can choose the wrong order."], "caution": "The crystal's structure or ground state is in some doubt; see the notes after the results.", "structure": {"cell": {"a": 6.405, "b": 11.081, "c": 6.379, "beta": 109.43}, "sites": [["La", "4e", 0, 0.2485, 0.25], ["La", "4e", 0, 0.584, 0.25], ["Ce", "4e", 0, 0.9189, 0.25], ["N", "4c", 0.25, 0.25, 0], ["N", "8f", 0.2294, 0.0767, 0.499]], "relaxed_in": "r²SCAN", "starting_structure": "a calculated one from the Alexandria database"}, "values": {"mean_charges_e": {"La": 1.75, "Ce": 1.86, "N": -1.78}, "mean_basin_volumes_Å3": {"La": 20.0, "Ce": 18.2, "N": 16.2}}, "ground_state": {"method": "r²SCAN", "program": "our DFT code", "energy_above_hull_meV_per_atom": 4, "magnetic_order": "antiferromagnetic", "kind_of_order_is_decided_in_this_method": false}, "notes_on_the_results": {"notes": ["The remaining notes are on the crystal's structure and ground state.", "The magnetic order is undecided, since the lowest states are too close to rank with confidence."]}, "run_times": {"this_property": ["Our DFT code, r²SCAN single point with Bader charges (24 atoms, 240 k-points, spin-polarised): 2.9 min on 16 vCPUs (AMD EPYC)."]}}